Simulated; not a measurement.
{"material": "amorphous SiO₂/largely crystalline HfO₂ with an oxide layer of 75% Ca and 25% Na", "family": "dipole layers between amorphous silica and largely crystalline hafnia", "design": {"dopant": "Ca", "codopant": "Na", "share": 25}, "added_cations_1e14_per_cm2": {"Ca": 5.44, "Na": 1.81}, "method": "Learned potentials made this structure. NEP89 quenched the two films, and PET-MAD relaxed them, and then, with every mass set to 25 u, melted the middle of the stack at 5000 K, held it at 3200 K for 4.5 ps, cooled it to 1400 K in 9 ps and then to 100 K, and relaxed it. r²SCAN at 500 eV (PAW, Γ point, dipole correction) then relaxed it for up to 12 steps, towards 0.12 eV/Å. Atoms tagged 0 stayed where the potentials put them, and those tagged 2 moved as one body. The undoped stacks' and crystalline oxides' values were calculated beforehand in the DFT code, with the same PAW files. A threshold shift is the vacuum step of a blank, which is the same stack with a layer of HfO₂, less this stack's.", "check_against_measurements": "This method missed its check: for six elements, differences between mean shifts were 0.32 V off, where 0.25 was allowed and predicting no change gives 0.44. That supports a large change's direction, and not its size. The other quantities are unchecked. No measured shift was compared for Ca. No measured shift was compared for Na.", "limits": "There is no silicon channel, gate metal or fixed charge, and the layer was put at the interface by hand. The potentials have no explicit long-range electrostatics. PET-MAD's energies favour large dipoles more than r²SCAN's do, so it probably exaggerates differences between layers. The slab's free faces can set its gap. The melt's height is fixed by an assumed volume for each oxide, which the added thickness mostly repeats.", "note": "This is one small glass. Its step scatters from glass to glass by 0.6 to 1.2 V, depending on the layer, so only the mean of many is a prediction. A state's shares are as the DFT code divides it among the atoms, and another division would give other shares.", "zero_of_the_shifts": "The blank only adds HfO₂ to HfO₂, which should shift nothing, yet its vacuum step lies 0.26 ± 0.05 V from that of the stack with no layer, for an unknown cause. So the zero of these shifts is unsure by about that much, and those from the blank were mostly more negative than the measured ones.", "threshold_shift_of_all_cells_V": {"mean": -1.138, "standard_error": 0.086, "cells": 128, "mean_from_the_stack_with_no_layer": -0.874}, "r2SCAN": {"vacuum_step_hafnia_less_silica_eV": 1.415, "slab_gap_eV": 2.893, "highest_filled_state_shares": {"Si": 0.0, "O": 0.96, "Hf": 0.04, "Ca": 0.0, "Na": 0.0}, "lowest_empty_state_shares": {"Si": 0.25, "O": 0.72, "Hf": 0.0, "Ca": 0.01, "Na": 0.02}, "threshold_shift_V": -3.332, "largest_force_left_eV_per_angstrom": 0.091, "dopants": {"Ca": {"effective_coordination_number": 5.49, "oxygen_bond_angstrom": 2.387, "share_of_its_oxygens_on_Si": 0.52, "share_of_its_oxygens_on_Hf": 0.66}, "Na": {"effective_coordination_number": 4.93, "oxygen_bond_angstrom": 2.339, "share_of_its_oxygens_on_Si": 1.0, "share_of_its_oxygens_on_Hf": 0.2}}, "Si_O_Si_bridges": 44, "oxygens_on_one_Si": 10, "O_O_bonds": 0}, "structure_from_the_learned_potentials": {"cell_angstrom": [10.5, 10.5, 28.0], "elements": "Si Si O O Si O Si O O O O O Si O O O Si O O O O Si O O Si O O O O O Si O O O O O O Si O O Si O O O Si O O O O O O Si O Si O O O Si O Si Si O Si Si Si Si Si O Si O Si O O O O Hf O Hf O O Hf O O Hf Hf Hf O Hf Hf O Hf O O O O O O O O Hf Hf O O O Hf Hf O Hf O O O O O Hf O O Hf Hf O O O Hf O O O O O Hf O O O Hf Hf O O O O Hf Hf Hf O O O O Ca Ca O Ca Ca Ca O Na O Ca O O Na O O", "tags": "111011001010100101001111001110011000111011100111001000000111101000000110222122221111121121111222212122212212221121122211112111211122212211212121111111111111111", "positions_angstrom": [[0.896, 7.87, 10.166], [1.783, 3.087, 12.729], [9.79, 7.689, 9.78], [8.092, 8.083, 7.61], [0.205, 2.887, 8.889], [4.207, 7.479, 16.827], [3.524, 4.917, 7.635], [3.116, 3.634, 6.691], [1.92, 8.461, 9.081], [4.098, 6.416, 5.143], [2.365, 4.078, 11.51], [0.769, 2.7, 5.714], [1.618, 10.346, 12.057], [2.774, 8.664, 6.113], [2.64, 6.227, 7.276], [6.852, 4.035, 10.451], [5.498, 5.743, 5.776], [0.562, 4.338, 9.504], [1.29, 6.825, 5.188], [4.812, 10.078, 5.707], [6.417, 6.69, 10.321], [1.877, 4.924, 10.223], [6.184, 8.742, 12.152], [2.714, 10.379, 10.676], [6.309, 0.128, 5.902], [5.06, 5.32, 7.282], [2.457, 9.786, 13.313], [1.49, 6.424, 10.619], [3.203, 4.694, 9.234], [6.863, 2.955, 7.345], [2.055, 2.389, 6.67], [5.462, 2.07, 9.518], [0.139, 3.067, 12.448], [10.346, 6.828, 7.529], [1.585, 2.335, 8.228], [8.13, 5.674, 8.623], [0.041, 0.457, 12.162], [6.935, 2.388, 10.763], [5.017, 4.181, 13.194], [6.619, 6.899, 5.719], [9.91, 1.844, 11.613], [0.878, 8.777, 11.497], [4.463, 8.503, 10.163], [3.594, 10.123, 8.142], [2.75, 7.057, 5.882], [8.617, 5.663, 11.403], [4.542, 6.628, 12.128], [5.911, 2.043, 12.058], [6.418, 1.572, 5.142], [9.166, 7.465, 5.288], [10.377, 1.87, 10.061], [3.431, 10.082, 6.536], [10.021, 4.987, 5.777], [7.791, 7.989, 6.002], [2.642, 0.963, 6.172], [6.151, 4.342, 5.168], [6.517, 0.387, 7.486], [5.393, 7.61, 11.221], [7.749, 1.606, 9.529], [3.226, 9.334, 9.519], [5.651, 2.762, 13.61], [9.66, 3.036, 7.697], [7.554, 5.493, 10.221], [9.029, 7.041, 8.449], [10.364, 6.546, 5.918], [6.956, 3.012, 5.712], [6.589, 1.735, 8.372], [8.534, 3.008, 5.315], [9.867, 3.431, 6.123], [8.362, 2.285, 11.791], [6.654, 8.672, 13.811], [7.341, 9.453, 5.449], [5.9, 7.382, 22.852], [8.292, 9.131, 20.844], [3.093, 0.382, 22.799], [7.154, 4.271, 16.249], [5.571, 2.132, 21.041], [9.709, 0.378, 21.33], [5.9, 0.382, 22.852], [3.043, 9.133, 20.842], [1.342, 5.334, 15.541], [4.421, 2.101, 16.971], [9.63, 10.416, 18.726], [3.398, 2.168, 18.7], [10.061, 2.8, 17.754], [7.044, 9.131, 22.429], [6.237, 10.123, 14.382], [5.449, 0.592, 16.147], [4.458, 7.382, 21.325], [4.644, 1.71, 14.325], [0.211, 9.167, 17.468], [8.755, 5.566, 16.939], [0.518, 7.197, 16.254], [5.571, 5.631, 21.04], [3.042, 2.133, 20.843], [0.651, 0.379, 22.855], [3.042, 5.635, 20.843], [0.286, 3.739, 16.221], [8.341, 3.883, 22.804], [8.172, 5.918, 18.827], [1.796, 5.629, 22.43], [5.9, 3.883, 22.854], [0.321, 9.13, 21.042], [2.493, 5.296, 17.231], [7.045, 5.631, 22.43], [1.796, 2.13, 22.43], [2.315, 1.608, 12.308], [7.045, 2.131, 22.43], [0.65, 3.88, 22.858], [3.091, 3.882, 22.798], [8.784, 8.575, 16.861], [6.416, 10.188, 17.644], [8.292, 2.133, 20.846], [4.676, 5.924, 14.206], [9.758, 7.3, 19.182], [3.092, 7.382, 22.801], [9.708, 7.38, 21.33], [4.459, 3.883, 21.326], [4.268, 7.181, 19.25], [3.835, 10.064, 16.344], [6.489, 4.975, 18.068], [4.48, 5.668, 17.769], [0.32, 5.63, 21.043], [0.942, 10.21, 16.057], [4.145, 3.969, 19.154], [9.729, 4.148, 19.14], [0.32, 2.13, 21.045], [3.876, 8.9, 18.276], [8.233, 2.722, 16.99], [1.566, 2.045, 17.949], [0.652, 7.38, 22.855], [1.797, 9.128, 22.429], [9.708, 3.879, 21.331], [7.035, 7.511, 18.851], [8.341, 7.382, 22.804], [8.341, 0.38, 22.802], [10.227, 5.993, 14.127], [7.867, 9.246, 18.591], [4.46, 0.383, 21.327], [9.012, 6.953, 15.512], [5.57, 9.133, 21.039], [4.135, 0.329, 19.173], [8.292, 5.634, 20.845], [5.143, 4.913, 15.909], [4.534, 0.133, 12.734], [8.734, 4.277, 13.308], [7.627, 5.577, 14.757], [1.453, 6.317, 19.021], [2.288, 1.578, 15.703], [9.613, 7.404, 12.389], [2.788, 6.32, 14.496], [3.253, 1.982, 9.93], [1.955, 8.555, 18.251], [2.518, 8.51, 15.285], [5.668, 7.601, 14.454], [2.037, 3.597, 14.208], [4.716, 4.616, 11.062], [8.216, 8.23, 13.932], [6.979, 2.957, 14.502]]}, "structure_after_r2SCAN": {"cell_angstrom": [10.5, 10.5, 28.0], "elements": "Si Si O O Si O Si O O O O O Si O O O Si O O O O Si O O Si O O O O O Si O O O O O O Si O O Si O O O Si O O O O O O Si O Si O O O Si O Si Si O Si Si Si Si Si O Si O Si O O O O Hf O Hf O O Hf O O Hf Hf Hf O Hf Hf O Hf O O O O O O O O Hf Hf O O O Hf Hf O Hf O O O O O Hf O O Hf Hf O O O Hf O O O O O Hf O O O Hf Hf O O O O Hf Hf Hf O O O O Ca Ca O Ca Ca Ca O Na O Ca O O Na O O", "tags": "111011001010100101001111001110011000111011100111001000000111101000000110222122221111121121111222212122212212221121122211112111211122212211212121111111111111111", "positions_angstrom": [[0.865, 7.885, 10.13], [1.696, 3.065, 12.66], [9.756, 7.704, 9.768], [8.092, 8.083, 7.61], [0.201, 2.886, 8.891], [3.931, 7.449, 16.608], [3.524, 4.917, 7.635], [3.116, 3.634, 6.691], [1.832, 8.496, 9.004], [4.098, 6.416, 5.143], [2.303, 4.07, 11.473], [0.769, 2.7, 5.714], [1.551, 10.355, 12.016], [2.774, 8.664, 6.113], [2.64, 6.227, 7.276], [6.856, 3.99, 10.415], [5.498, 5.743, 5.776], [0.544, 4.35, 9.469], [1.29, 6.825, 5.188], [4.812, 10.078, 5.707], [6.35, 6.612, 10.258], [1.853, 4.939, 10.202], [6.026, 8.697, 12.014], [2.721, 10.321, 10.658], [6.309, 0.128, 5.902], [5.06, 5.32, 7.282], [2.371, 9.811, 13.278], [1.476, 6.445, 10.554], [3.182, 4.693, 9.216], [6.863, 2.955, 7.345], [2.055, 2.389, 6.67], [5.409, 2.094, 9.424], [0.058, 3.063, 12.377], [10.346, 6.828, 7.529], [1.585, 2.335, 8.228], [8.13, 5.674, 8.623], [-0.043, 0.426, 12.123], [6.902, 2.356, 10.761], [4.796, 4.118, 13.052], [6.619, 6.899, 5.719], [9.841, 1.816, 11.587], [0.846, 8.791, 11.449], [4.399, 8.381, 9.983], [3.594, 10.123, 8.142], [2.75, 7.057, 5.882], [8.59, 5.648, 11.358], [4.377, 6.554, 11.954], [5.797, 1.993, 11.95], [6.418, 1.572, 5.142], [9.166, 7.465, 5.288], [10.319, 1.864, 10.032], [3.431, 10.082, 6.536], [10.021, 4.987, 5.777], [7.791, 7.989, 6.002], [2.642, 0.963, 6.172], [6.151, 4.342, 5.168], [6.517, 0.387, 7.486], [5.282, 7.532, 11.105], [7.706, 1.55, 9.538], [3.174, 9.294, 9.474], [5.458, 2.722, 13.48], [9.66, 3.036, 7.697], [7.527, 5.461, 10.196], [9.029, 7.041, 8.449], [10.364, 6.546, 5.918], [6.956, 3.012, 5.712], [6.589, 1.735, 8.372], [8.534, 3.008, 5.315], [9.867, 3.431, 6.123], [8.287, 2.213, 11.791], [6.476, 8.624, 13.682], [7.341, 9.453, 5.449], [5.581, 7.386, 22.611], [7.973, 9.135, 20.604], [2.773, 0.385, 22.558], [6.885, 4.233, 16.087], [5.252, 2.136, 20.8], [9.39, 0.382, 21.089], [5.58, 0.386, 22.611], [2.724, 9.137, 20.602], [1.114, 5.272, 15.386], [4.19, 2.086, 16.774], [9.354, 10.422, 18.473], [3.096, 2.172, 18.47], [9.779, 2.771, 17.527], [6.724, 9.135, 22.188], [6.084, 10.081, 14.246], [5.225, 0.575, 16.003], [4.139, 7.386, 21.084], [4.459, 1.65, 14.156], [-0.078, 9.143, 17.257], [8.471, 5.505, 16.753], [0.258, 7.118, 16.115], [5.252, 5.635, 20.799], [2.723, 2.137, 20.602], [0.331, 0.382, 22.614], [2.723, 5.639, 20.602], [-0.07, 3.723, 15.944], [8.021, 3.887, 22.563], [7.863, 5.909, 18.618], [1.476, 5.633, 22.189], [5.58, 3.887, 22.613], [0.001, 9.134, 20.801], [2.222, 5.259, 17.053], [6.726, 5.635, 22.189], [1.476, 2.133, 22.189], [2.196, 1.592, 12.168], [6.725, 2.135, 22.19], [0.331, 3.884, 22.617], [2.772, 3.885, 22.557], [8.503, 8.538, 16.634], [6.138, 10.154, 17.498], [7.973, 2.137, 20.605], [4.443, 5.887, 14.051], [9.426, 7.334, 18.93], [2.773, 7.386, 22.56], [9.388, 7.383, 21.089], [4.14, 3.887, 21.085], [3.963, 7.167, 19.021], [3.608, 10.043, 16.154], [6.207, 4.937, 17.892], [4.219, 5.652, 17.598], [0.001, 5.634, 20.802], [0.662, 10.122, 15.804], [3.841, 3.969, 18.919], [9.466, 4.135, 18.894], [0.0, 2.134, 20.804], [3.606, 8.9, 18.077], [7.941, 2.667, 16.807], [1.288, 2.02, 17.665], [0.332, 7.383, 22.614], [1.477, 9.132, 22.188], [9.389, 3.883, 21.09], [6.712, 7.49, 18.596], [8.022, 7.386, 22.564], [8.022, 0.384, 22.562], [10.023, 5.967, 13.97], [7.601, 9.202, 18.405], [4.14, 0.387, 21.086], [8.772, 6.9, 15.37], [5.251, 9.136, 20.798], [3.811, 0.334, 18.933], [7.973, 5.638, 20.604], [4.882, 4.882, 15.731], [4.443, 0.044, 12.634], [8.632, 4.232, 13.287], [7.38, 5.537, 14.57], [1.154, 6.309, 18.801], [2.074, 1.41, 15.511], [9.531, 7.414, 12.323], [2.544, 6.262, 14.286], [3.248, 1.951, 9.977], [1.687, 8.55, 17.991], [2.295, 8.428, 15.182], [5.45, 7.566, 14.279], [1.932, 3.516, 14.15], [4.713, 4.556, 10.94], [8.029, 8.177, 13.775], [6.78, 2.925, 14.356]]}, "run_times": ["melt and quench of 2 cells with the learned potential PET-MAD, 64 runs (159 atoms): 2,047 to 5,089 s each on 4 vCPUs (AMD EPYC, Intel Xeon).", "r²SCAN relaxation, 128 runs (159 atoms): 94 to 1,174 s each on 16 vCPUs (AMD EPYC, Intel Xeon).", "HSE06 single point, 4 runs (159 atoms): 416 to 817 s each on 16 vCPUs (AMD EPYC, Intel Xeon)."]}